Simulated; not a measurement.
{"formula": "Zn2Mo3O8", "space_group": "P6_3mc", "property": "the band gap in LAK, TASK, mTASK or HLE17, semilocal stand-ins for a hybrid", "method": {"name": "a meta-GGA made for gaps, starting from the crystal as relaxed in r²SCAN+U (U = 2.7 eV on Mo)", "program": "VASP 6.6.1", "settings": {"functional": "LAK"}, "run_in": "LAK", "in_general": "Each meta-GGA is self-consistent on the ground state's structure and magnetic order, without spin–orbit coupling. Against measured gaps, our mean signed errors for s–p semiconductors and for insulators over 4.5 eV were: TASK +0.1 and −0.5 eV, mTASK +0.4 and +0.5, LAK −0.2 and −2.4, HLE17 −0.3 and −1.7, and r²SCAN −0.6 and −2.5. All were low for oxides with empty d shells, and TASK averaged −0.7 in oxides and fluorides. VASP gives the levels, and our own scripts find the band edges. Any check in GPAW calls Libxc through a wrapper of our own for LAK and HLE17, and makes some of its PAW files afresh."}, "structure": {"cell": {"a": 5.773, "c": 9.91}, "sites": [["Zn", "2b", "1/3", "2/3", 0], ["Zn", "2b", "1/3", "2/3", 0.4318], ["Mo", "6c", 0.1454, 0.8546, 0.6982], ["O", "2a", 0, 0, 0.0554], ["O", "2b", "1/3", "2/3", 0.8039], ["O", "6c", 0.1669, 0.8331, 0.3146], ["O", "6c", 0.4882, 0.5118, 0.5831]], "relaxed_in": "r²SCAN+U (U = 2.7 eV on Mo)", "starting_structure": "a measured one from the Crystallography Open Database"}, "values": {"band_gap_in_LAK_in_eV": 2.04, "excess_of_the_least_direct_gap_over_the_band_gap_in_LAK_in_eV": 0}, "notes_on_the_results": {"notes": ["Band gap in LAK, by VASP, on the structure that r²SCAN+U gave: 2.04 eV, direct, at M.", "Band gap in r²SCAN+U itself, by our DFT code in the ground state: 2.40 eV, direct, at M."]}, "run_times": {"this_calculation": ["VASP, LAK ground state and band-edge search (26 atoms, 48 k-points): 22 min on 16 vCPUs (AMD EPYC)."]}}